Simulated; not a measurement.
{"formula": "Ga8As7P", "space_group": "F-43m", "property": "doping limits", "method": {"name": "r²SCAN supercells of the charged native defects, at one k-point, corrected for their size, and set against HSE06's band edges", "program": "VASP 6.6.1, with our DFT code for the band edges and the permittivity, and pydefect 0.10.1 for the correction", "known_error": "Where two crystals' limits differed by 0.75 eV or more, the one with the lower value had reached the higher measured carrier density in 26 of 26 p-type pairs, mostly against three oxides, and 36 of 47 n-type ones, and in wide gaps the limits can be too hopeful by 0.7 eV or more."}, "notes": ["The limits are from vacancies of Ga, As and P; interstitial Ga, As and P; the antisites P on Ga, As on Ga, Ga on P and Ga on As. Net charges are in brackets, with any spin. With its electrons paired, each is taken at its usual charges, or, if it has none, at growing charges of both signs, up to one that is too great for it, and beyond 4 only as far as its ions' full charges lead. Unpaired electrons are tried where one of those states has a level for them. A listed state needn't be the defect's stable one anywhere in the gap, and at a high charge may include carriers that the host traps beside it. The supercell has 64 atoms, and its images lie 11.3 Å apart. There, at one mean-value k-point, away from Γ, VASP relaxed 84 defect structures with PBEsol, and then, with r²SCAN, each defect's best at each charge that it held. A relaxation stops, often at its first step in the second functional, once it is predicted to gain under 4 meV more in the first or 8 meV in the second, and that gain is counted. One that runs out of steps may have up to 50 meV left. The size correction (after Kumagai and Oba) uses a static permittivity of 13.2.", "A limit is the Fermi level at which the first of these native defects costs nothing, and says nothing of whether a dopant dissolves or is shallow.", "The remaining notes are on the crystal's structure and ground state.", "The gap in r²SCAN is typically 20 to 30% too narrow, by our tests."], "structure": {"cell": {"a": 11.278}, "sites": [["Ga", "16e", 0.1251, 0.1251, 0.1251], ["Ga", "16e", 0.6227, 0.6227, 0.6227], ["As", "4a", 0, 0, 0], ["As", "24g", -0.0001, 0.25, 0.25], ["P", "4b", 0.5, 0.5, 0.5]], "relaxed_in": "r²SCAN", "starting_structure": "an ordered model of a disordered alloy, made by putting other elements into a structure from the Materials Project or the Crystallography Open Database and relaxing it with the learned potential PET-OMat"}, "values": {"host_band_gap_eV": 1.49, "p_type_limit_above_valence_band_eV": -0.78, "n_type_limit_below_conduction_band_eV": -0.21, "growth_for_these_limits": "the best for each doping"}, "ground_state": {"method": "r²SCAN", "program": "our DFT code", "energy_above_hull_meV_per_atom": 3, "magnetic_order": "none"}, "notes_on_the_results": {"notes": ["Aligned by the mean electrostatic potential, HSE06's valence-band top lies 0.17 eV below r²SCAN's, and its conduction-band bottom 0.24 eV above r²SCAN's, whose gap is 1.08 eV with the supercell's settings. The chemical potentials are bounded by the crystal's competing phases, calculated in our DFT code with r²SCAN at 0 K. Any lower form of its own formula is ignored. These energies put the crystal 3 meV per atom above its competing phases of other formulas, which is within the functional's error, so it is taken as level with them, which narrows the chemical potentials' range or fixes them.", "p-type limit: −0.78 eV, counted from the valence-band top into the gap, and so inside the band. Only with the Fermi level there would the As vacancy (3+) and As on Ga (2+) cost nothing. This is with chemical potentials, counted from the elements at 0 K, of −0.31 eV for Ga, −0.60 eV for As and −0.74 eV for P, in equilibrium with solid GaAs from the Materials Project and solid GaP from the Materials Project.", "In that growth, with the Fermi level at the valence-band top, the formation energies, in the order in which the donors would pin it, are 2.34 eV for the As vacancy (3+), 1.56 eV for As on Ga (2+), 1.73 eV for P on Ga (2+), 2.75 eV for interstitial Ga (3+), 2.39 eV for the As vacancy (2+, spin 1/2), 2.49 eV for interstitial Ga (2+, spin 1/2), 4.00 eV for interstitial As (3+), 4.24 eV for interstitial P (3+), 1.94 eV for As on Ga (+, spin 1/2), 3.95 eV for interstitial P (2+, spin 1/2), 4.13 eV for interstitial As (2+, spin 1/2), 2.20 eV for interstitial Ga (+), 2.23 eV for the As vacancy (+), 2.28 eV for P on Ga (+, spin 1/2), 2.33 eV for the P vacancy (+), 3.80 eV for interstitial P (+) and 3.82 eV for interstitial As (+). Where a defect costs more at a greater charge, by these energies it never takes that charge with the Fermi level in the gap. Around the As vacancy (3+), its 4 nearest Ga (at first 2.44 Å away) move about 0.5 Å outwards.", "n-type limit: −0.21 eV, counted from the conduction-band bottom into the gap, and so inside the band. Only with the Fermi level there would the Ga vacancy (3−) and Ga on P (2−) cost nothing. By HSE06's edges that is too near the edge to tell whether n-type doping is hindered. This is with chemical potentials, counted from the elements at 0 K, of −0.37 eV for Ga, −0.54 eV for As and −0.68 eV for P, in equilibrium with solid GaAs from the Materials Project and solid GaP from the Materials Project.", "In that growth, with the Fermi level at the conduction-band bottom, the formation energies, in the order in which the acceptors would pin it, are 0.63 eV for the Ga vacancy (3−), 0.42 eV for Ga on P (2−), 0.65 eV for Ga on As (2−), 1.16 eV for the P vacancy (3−), 1.39 eV for the As vacancy (3−), 1.39 eV for the Ga vacancy (2−, spin 1/2), 1.87 eV for the As vacancy (2−, spin 1/2), 1.90 eV for the P vacancy (2−, spin 1/2), 1.10 eV for Ga on P (−, spin 1/2), 1.24 eV for Ga on As (−, spin 1/2), 5.67 eV for interstitial P (3−), 2.29 eV for the As vacancy (−), 2.61 eV for the P vacancy (−), 3.22 eV for interstitial P (−) and 3.45 eV for interstitial As (−). Where a defect costs more at a greater charge, by these energies it never takes that charge with the Fermi level in the gap. Around the Ga vacancy (3−), its 4 nearest As (at first 2.44 Å away) move about 0.25 Å inwards.", "The P vacancy (3+) and the P vacancy (2+) are left out, since each doesn't hold that charge here, and takes electrons from the valence band or from distant atoms. Interstitial P (2−), interstitial As (3−) and interstitial As (2−) are left out, since each doesn't hold that charge here, and gives electrons to the conduction band or to distant atoms. Whether a defect holds a charge was tested only in PBEsol or r²SCAN, so a state that is left out might be held with the Fermi level between r²SCAN's band edge and HSE06's. Both limits lie beyond r²SCAN's own band edges, so such a state could pin the Fermi level sooner. A hole or an electron in a wide orbital that is made of a band's own states is taken to move with that band's edge from r²SCAN to HSE06. The formation energies above include that change, which is 0.34 eV for interstitial Ga (3+), 0.17 eV for interstitial Ga (2+, spin 1/2), 0.17 eV for the P vacancy (2−, spin 1/2) and 0.17 eV for the Ga vacancy (2−, spin 1/2). Far inside a band, a charge state that wasn't calculated can form first. So may one that the defect doesn't hold at the band's edge. Such a limit can therefore be too hopeful, by up to about 1 eV."]}, "run_times": {"this_property": ["Our DFT code, r²SCAN single point (16 atoms, 3×3×3 k-mesh): 8 s on 4 vCPUs (AMD EPYC).", "Our DFT code, HSE06 single point (16 atoms, 4×4×4 k-mesh): 50 s on 16 vCPUs (AMD EPYC).", "Our DFT code, r²SCAN single point with band energies (16 atoms, 4×4×4 k-mesh, bands at 4 k-points): 12 s on 4 vCPUs (AMD EPYC).", "Our DFT code, r²SCAN DFPT Γ-point phonons, permittivity and Born charges with their ground state (16 atoms, 4×4×4 k-mesh, 7×7×7 k-mesh for the density and further k-points of its own for the field's response): 97 s on 16 vCPUs (AMD EPYC).", "pydefect, finite-size charge corrections, 116 runs: 2 to 3 s each on 4 vCPUs, summing to 4.2 min.", "Its runs, timed or not, include those on the perfect crystal, and any on an element, but not those behind its hull of competing phases."]}}